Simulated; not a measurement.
{"formula": "LaRuSi2", "space_group": "P2_1/m", "property": "shifts of the vibrations at Γ with pressure", "method": {"name": "harmonic modes at Γ, from force constants by perturbation theory in r²SCAN, in cells with 2% less and more volume, with the shape and atoms relaxed", "program": "The DFT code, with our own scripts for the modes and their slopes", "known_error": "In our only test on a metal, Sb, the slope was nearly twice the measured one, while in 14 insulators without moments, half of 62 measured slopes, all under 10 cm⁻¹ per GPa, were met within 0.4."}, "notes": ["A Grüneisen parameter is −d ln ν/d ln V, and a slope is that times the frequency over the bulk modulus, both at zero pressure and 0 K.", "In our tests, two codes' Grüneisen parameters differed by up to 0.15 for lines above 170 cm⁻¹, and mostly by up to 0.4 for those from 90 to 150, and none under 90 was compared. For a line near 90 cm⁻¹ that pressure softens fast, they were −5.9 and −4.4.", "In our tests on 20 non-magnetic metals in r²SCAN, 1.5 times the k-points along each axis changed the highest line's Grüneisen parameter by 3% or less in 18, and by 10 and 14% in the other two.", "The cell's angles change too, so the axes' changes needn't add up to the volume's.", "The k-points can move a metal's low modes far: in our tests a denser mesh raised one by half in one metal, and made a large imaginary one real in another."], "caution": "Some of these results are doubtful; see the notes after them.", "values": {"highest_mode_slope_cm-1_per_GPa": 6.4, "highest_mode_gruneisen_parameter": 1.98, "least_gruneisen_parameter_of_modes_from_50_cm-1": 0.9, "modes": [{"frequency_cm-1": 98, "symmetry": "Ag", "allowed_in": "Raman", "gruneisen_parameter": 2.0, "slope_cm-1_per_GPa": 1.6, "kinetic_energy_and_motion": "La 94%"}, {"frequency_cm-1": 100, "symmetry": "Bu", "allowed_in": "infrared", "gruneisen_parameter": 0.9, "slope_cm-1_per_GPa": 0.7, "kinetic_energy_and_motion": "Ru 44%, La 39%, Si 17%"}, {"frequency_cm-1": 107, "symmetry": "Bg", "allowed_in": "Raman", "gruneisen_parameter": 1.9, "slope_cm-1_per_GPa": 1.7, "kinetic_energy_and_motion": "La 98%"}, {"frequency_cm-1": 107, "symmetry": "Au", "allowed_in": "infrared", "gruneisen_parameter": 1.1, "slope_cm-1_per_GPa": 0.9, "kinetic_energy_and_motion": "Ru 49%, La 40%"}, {"frequency_cm-1": 139, "symmetry": "Ag", "allowed_in": "Raman", "gruneisen_parameter": 1.6, "slope_cm-1_per_GPa": 1.8, "kinetic_energy_and_motion": "La 97%"}, {"frequency_cm-1": 158, "symmetry": "Bu", "allowed_in": "infrared", "gruneisen_parameter": 1.4, "slope_cm-1_per_GPa": 1.8, "kinetic_energy_and_motion": "La 50%, Ru 42%"}, {"frequency_cm-1": 171, "symmetry": "Bg", "allowed_in": "Raman", "gruneisen_parameter": 1.43, "slope_cm-1_per_GPa": 2.0, "kinetic_energy_and_motion": "Ru 91%"}, {"frequency_cm-1": 179, "symmetry": "Ag", "allowed_in": "Raman", "gruneisen_parameter": 1.17, "slope_cm-1_per_GPa": 1.7, "kinetic_energy_and_motion": "Ru 86%"}, {"frequency_cm-1": 200, "symmetry": "Ag", "allowed_in": "Raman", "gruneisen_parameter": 1.33, "slope_cm-1_per_GPa": 2.1, "kinetic_energy_and_motion": "Ru 88%"}, {"frequency_cm-1": 213, "symmetry": "Ag", "allowed_in": "Raman", "gruneisen_parameter": 1.36, "slope_cm-1_per_GPa": 2.4, "kinetic_energy_and_motion": "Si 81%"}, {"frequency_cm-1": 219, "symmetry": "Au", "allowed_in": "infrared", "gruneisen_parameter": 1.07, "slope_cm-1_per_GPa": 1.9, "kinetic_energy_and_motion": "Si 88%"}, {"frequency_cm-1": 224, "symmetry": "Bu", "allowed_in": "infrared", "gruneisen_parameter": 1.71, "slope_cm-1_per_GPa": 3.1, "kinetic_energy_and_motion": "Si 85%"}, {"frequency_cm-1": 280, "symmetry": "Bu", "allowed_in": "infrared", "gruneisen_parameter": 1.93, "slope_cm-1_per_GPa": 4.4, "kinetic_energy_and_motion": "Si 86%; stretches Ru–Si"}, {"frequency_cm-1": 283, "symmetry": "Bg", "allowed_in": "Raman", "gruneisen_parameter": 3.39, "slope_cm-1_per_GPa": 7.8, "kinetic_energy_and_motion": "Si 97%"}, {"frequency_cm-1": 283, "symmetry": "Ag", "allowed_in": "Raman", "gruneisen_parameter": 1.01, "slope_cm-1_per_GPa": 2.3, "kinetic_energy_and_motion": "Si 98%"}, {"frequency_cm-1": 326, "symmetry": "Au", "allowed_in": "infrared", "gruneisen_parameter": 1.69, "slope_cm-1_per_GPa": 4.5, "kinetic_energy_and_motion": "Si 82%, Ru 17%; stretches Ru–Si"}, {"frequency_cm-1": 330, "symmetry": "Bu", "allowed_in": "infrared", "gruneisen_parameter": 0.94, "slope_cm-1_per_GPa": 2.5, "kinetic_energy_and_motion": "Si 87%"}, {"frequency_cm-1": 344, "symmetry": "Ag", "allowed_in": "Raman", "gruneisen_parameter": 2.21, "slope_cm-1_per_GPa": 6.1, "kinetic_energy_and_motion": "Si 95%; stretches Ru–Si"}, {"frequency_cm-1": 364, "symmetry": "Bu", "allowed_in": "infrared", "gruneisen_parameter": 1.53, "slope_cm-1_per_GPa": 4.5, "kinetic_energy_and_motion": "Si 79%, Ru 21%; stretches Ru–Si"}, {"frequency_cm-1": 398, "symmetry": "Ag", "allowed_in": "Raman", "gruneisen_parameter": 1.55, "slope_cm-1_per_GPa": 5.0, "kinetic_energy_and_motion": "Si 94%; stretches Ru–Si"}, {"frequency_cm-1": 400, "symmetry": "Bg", "allowed_in": "Raman", "gruneisen_parameter": 1.98, "slope_cm-1_per_GPa": 6.4, "kinetic_energy_and_motion": "Si 93%; stretches Ru–Si"}], "bulk_modulus_GPa": 124, "percent_change_of_axes_for_1_percent_of_volume": {"a": 0.23, "b": 0.45, "c": 0.32}}, "structure": {"cell": {"a": 4.54, "b": 4.121, "c": 8.388, "beta": 102.69}, "sites": [["La", "2e", 0.0927, 0.25, 0.2017], ["Ru", "2e", 0.38, 0.25, 0.6106], ["Si", "2e", 0.4616, 0.25, 0.9077], ["Si", "2e", 0.8293, 0.25, 0.5062]], "relaxed_in": "r²SCAN", "starting_structure": "a calculated one from the Materials Project"}, "ground_state": {"method": "r²SCAN", "program": "dft", "energy_above_hull_meV_per_atom": 0, "magnetic_order": "none"}, "notes_on_the_results": {"notes": ["If it's really a metal, free electrons largely hide the infrared lines.", "A separate calculation of its harmonic spectrum, by frozen waves, found no imaginary mode at its own wavevectors."]}, "run_times": {"this_property": ["r²SCAN relaxation in a fixed cell, 7 runs (8 atoms, 594 k-points): from 14 s to 44 s (both of those: 3 steps) on 16 vCPUs, summing to 3.0 min.", "r²SCAN DFPT Γ-point phonons with their ground state, 3 runs (8 atoms, 594 k-points): 9.1 to 13 min each on 16 vCPUs, summing to 35 min.", "Together these used 10 vCPU-hours."]}}